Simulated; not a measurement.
{"formula": "Ba3InHf2O9", "space_group": "P-3m1", "property": "magnetic ground state among collinear orders", "method": {"name": "r²SCAN", "program": "dft", "known_error": "On oxides and halides that come out as metals without a U in our tests, it told rightly whether a magnet has a net moment or is an antiferromagnet in 25 of 44, and gave moments to 32 of 38 that have no magnetic order. Its competing phases and elements may have used any of our builds. Put on one zero, their energies agreed within 0.13 meV per atom in nine of ten, but about one magnetic run in fifty ended in another state."}, "notes": ["The moments are spins alone, and a site's is that within a sphere whose radius is about 0.4 of its atom's shortest bond.", "A label such as O1 counts that element's sites, in the structure's order.", "The values with spin–orbit coupling rest on a further run, with no atom moved and the spins started along c. All the others leave it out.", "r²SCAN can give a metal moments that are too large, or that the real one lacks, and can choose the wrong order."], "caution": "Some of these results are doubtful; see the notes after them.", "values": {"magnetic_order": "ferromagnetic", "kind_of_order_is_decided_in_this_method": false, "net_moment_μB_per_formula_unit": 1.0, "magnetisation_T": 0.052, "site_moments_μB": {"O1": 0.08, "O2": 0.13}, "spin_polarisation_at_fermi_level_percent": -94, "whole_band_gap_of_the_insulating_spin_eV": 5.35, "with_spin_orbit": {"net_spin_moment_μB_per_formula_unit": 0.99}, "without_it_on_the_same_k_points": {"net_spin_moment_μB_per_formula_unit": 1.0}, "list_of_orders": [{"order": "parallel spins", "energy_meV_per_magnetic_atom": 0}, {"order": "no moments", "energy_meV_per_magnetic_atom": 3.6}]}, "structure": {"cell": {"a": 5.94, "c": 7.296}, "sites": [["Ba", "1a", 0, 0, 0], ["Ba", "2d", "1/3", "2/3", 0.3387], ["In", "1b", 0, 0, 0.5], ["Hf", "2d", "1/3", "2/3", 0.8348], ["O", "3e", 0.5, 0, 0], ["O", "6i", 0.1701, 0.8299, 0.6719]], "relaxed_in": "r²SCAN", "starting_structure": "a calculated one from the Alexandria database"}, "ground_state": {"method": "r²SCAN", "program": "dft", "energy_above_hull_meV_per_atom": 45}, "notes_on_the_results": {"notes": ["By their coarse meshes of k-points, the list's energies can be several meV off.", "The polarisation is averaged over about 0.1 eV, and is negative since it favours the minority spin.", "The magnetic order is undecided, since the lowest states are too close to rank with confidence. One of them has no moments, and the values are for another.", "No state is clearly lower than this one, of those found from seven collinear starts. The list's distances and energies, per O, are from rougher runs with fewer k-points, on the structure relaxed from parallel spins. With the full k-points, and relaxed only where that promised a gain, the best other state lies 3.3 meV per O higher. One rougher run, whose opposed spins are slight within the atomic spheres, ended 3.0 meV per O above parallel spins, and isn't counted among the other states.", "The ground state's Fermi level lies about 0.2 eV below a gap of about 5.0 eV, with 1 hole between them for every 15 atoms. It is a half-metal, with its gap in the majority spin. The polarisation's average reaches an edge of that gap, so the polarisation isn't a half-metal's 100% in the other spin, and the crystal may only be near one. The crystal's carriers and moments are those of holes in its anions' p bands. A functional without exact exchange spreads such holes too far, and so can a hybrid on the same symmetric structure. A real crystal would probably trap them, on single anions or in bonds between two, and not be a magnetic metal."]}}